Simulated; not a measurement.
{"film": "amorphous Y₂Si₂O₇", "guest": "Ir", "charge": "+1", "method": "Plane-wave PAW DFT in our DFT code, at Γ, in fixed periodic cells with one added atom of the guest. Many starts were proposed by a learned potential, and r²SCAN found every structure here, with a cutoff of 330 eV, coarse grids and a held total spin. Energies are single points at those structures, with a free spin and the program's search for lower electronic states, in r²SCAN, r²SCAN+rVV10 and PBEsol at 570 eV, and in HSE06 and DD-PBE0 at 510 eV. (The cutoffs are smooth, and the program's warnings quote their upper ends, 10% higher.) Another method may prefer another site, spin or path than r²SCAN's. DD-PBE0 is PBE0 with 1/ε∞ of exact exchange, here 0.32. A full shell with a wide gap was tested for a magnetic state only in r²SCAN. There is no spin–orbit coupling, and no thermal or zero-point term. A cell's highest filled and lowest empty Kohn–Sham levels are given where they lie at the guest, shifted for its images, which can put them outside the gap.", "cells": "The film is modelled by 5 periodic cells, with no surface, which were chosen from 8 for a low energy and a wide gap. They were quenched from the melt, with springs to keep hot anions from pairing: 5 by the learned potential NEP89, under 1 GPa, at a median of about 9 K/ps. The learned potential PET-MAD-S 1.6 then annealed each briefly and kept whichever of 210 or more local disturbances lowered it, and r²SCAN+rVV10 relaxed it to zero stress. This record uses 2 of them.", "check_against_measurements": "This film and charge haven't been checked. In the method's main check, which it missed, singly charged ions' barriers in SiO₂ and As₂Se₃ were about a quarter too low. Six looser comparisons were from 56% too low to 31% too high, and four disputed or doubtful measurements were missed by factors of 2 to 9.", "known_errors": "Cells' barriers scatter by a median 21% of their mean. A missed chain leaves a barrier too high, and a missed site too low. Searched twice as hard from another seed, 11 barriers under 2.8 eV moved by a mean of 7% (37% at worst). Higher ones are usually too high: 11 moved by a mean of 12% (39% at worst), mostly downwards. The RPA, at r²SCAN's structures, differed from 113 full shells' barriers by a mean of 4%, and VASP's r²SCAN from 14 barriers by 1%. In cells four times as large, 9 barriers at charge +1 moved by a mean of 1.4%, and 3 other saddles weren't found again. Real films have rarer and deeper traps, and other defects, than a few small cells do.", "film_alone": {"atoms_in_a_cell": {"O": 70, "Si": 20, "Y": 20}, "density_g_per_cm3": 4.04, "r²SCAN_permittivity_at_Γ_as_a_median_of_three_cells": {"static": 10.99, "optical": 3.09}, "gap_at_Γ_eV": {"r²SCAN": 4.9, "r²SCAN+rVV10": 4.79, "PBEsol": 4.26, "HSE06": 6.02, "DD-PBE0": 7.46}}, "definitions": "A cell's barrier is the highest top on the lowest chain of hops found that takes the guest from its lowest site to a site at least 10 Å away, and counts from the lowest site. The search, in r²SCAN, pulled the guest from the low sites in many directions, ran elastic bands between some of them, converged the saddles that mattered, and relaxed to both sides of each. The other methods were run only at the first site and r²SCAN's one or two highest tops, so they can miss their own highest. It's that atom's own barrier, with no field and no other defect. The charge is the whole cell's, and the barrier has no correction for its images. The film's strain energy is that of its atoms as they stand, with the guest taken away, over the untouched film. Its lasting change compares the last site with the first, each emptied and relaxed. Two of the film's atoms count as bonded up to 0.33 Å over their covalent radii's sum, unless both are Si, Ge, B or P and they share two or more N, O or C neighbours. A bond is listed as broken or made only if their distance also changes by over 0.5 Å, and a metal's contacts with metals, Si or Ge aren't listed.", "this_charge's_mean_energy_over_the_stablest_at_mid-gap_eV": {"HSE06": 0.58}, "mean_barrier_eV": {"r²SCAN": 3.12, "r²SCAN+rVV10": 3.14, "PBEsol": 2.84, "HSE06": 3.04, "DD-PBE0": 3.04}, "methods_spread_percent_of_r²SCAN's": 10, "methods_agree_on_the_cells'_order": true, "rates": {"about": "log₁₀ of the rate a second of such a move, from each method's mean barrier, with an assumed prefactor of 10¹³ a second, no field, and the film and the charge unchanged. An error of 0.2 eV is 1.5 powers of ten at 400 °C.", "100 °C": {"r²SCAN": -29.1, "r²SCAN+rVV10": -29.4, "PBEsol": -25.4, "HSE06": -28.1, "DD-PBE0": -28.1, "r²SCAN's_slowest_and_fastest_cells": [-36.4, -21.9]}, "400 °C": {"r²SCAN": -10.4, "r²SCAN+rVV10": -10.5, "PBEsol": -8.3, "HSE06": -9.8, "DD-PBE0": -9.8, "r²SCAN's_slowest_and_fastest_cells": [-14.4, -6.4]}}, "by_cell": {"cell 1": {"search": "11 paths that a learned potential proposed, 389 pulls and 24 bands met 237 sites and 64 converged saddles, in 16,317 force calls, of which the last 5,224 gained little or nothing.", "barrier_eV": {"r²SCAN": 3.66, "r²SCAN+rVV10": 3.67, "PBEsol": 3.46, "HSE06": 3.63, "DD-PBE0": 3.62}, "r²SCAN": {"lowest_site": {"film's_bonds_changed": {"broken": {"Y–O": 5}, "made": {"Y–O": 3}}, "neighbours_Å": "O 2.03, O 2.04, O 2.14, O 2.18", "guest's_Bader_charge_e": 0.44, "cell's_moment_μB": 0, "highest_filled_level": {"over_the_film's_valence_edge_eV": 1.96, "share_on_the_guest": 0.71}, "film's_strain_energy_eV": 2.19, "atoms_within_3.6_Å_of_the_guest_xyz": "O 1.90 0.52 -0.50; O 0.59 -0.94 1.71; O -1.92 -0.63 0.71; O -0.40 0.93 -1.93; Y -0.88 -2.62 0.72; Y -2.59 0.23 -1.20; O 0.21 3.04 0.23; Y 2.76 -1.16 0.76; O -2.42 2.12 0.32; Y -2.30 0.95 2.23; O 2.30 -2.26 -1.12; Si -1.34 3.24 -0.15; O -0.33 -3.29 -1.32; Y 2.30 2.68 -0.61; Y 2.61 -0.31 -2.44"}, "highest_top": {"distance_from_the_lowest_site_Å": 10.3, "film's_bonds_changed_since_then": {"broken": {"Y–O": 18}, "made": {"Y–O": 21}}, "neighbours_Å": "O 2.05, O 2.08, O 2.22, O 2.46, O 2.48, Y 2.63", "guest's_Bader_charge_e": 0.53, "cell's_moment_μB": 0, "highest_filled_level": {"over_the_film's_valence_edge_eV": 1.84, "share_on_the_guest": 0.64}, "lowest_empty_level": {"over_the_film's_valence_edge_eV": 3.94, "share_on_the_guest": 0.58}, "film's_strain_energy_eV": 4.0, "atoms_within_3.6_Å_of_the_guest_xyz": "O -1.07 -0.96 -1.46; O 0.88 0.70 -1.75; O -1.08 -1.19 1.53; O -0.16 1.90 1.54; O 1.75 0.15 1.75; Y -2.63 -0.05 -0.09; Y 1.17 -1.60 -2.05; O 0.36 -2.89 0.11; Si 0.86 1.22 2.57; Si -0.56 -2.75 1.43; Si 1.80 2.07 -1.72; O 2.69 2.03 -0.36; Y -1.17 0.53 -3.29"}, "hops": [{"top_eV": 2.48, "neighbours_at_the_top_Å": "O 1.87, O 1.95, Y 3.15", "next_site_eV": 2.17, "neighbours_there_Å": "O 1.87, O 2.10, O 2.10, Y 2.73", "guest_moves_Å": 2.1, "film's_largest_move_Å": 2.4, "lesser_sites_passed": 1}, {"top_eV": 3.05, "neighbours_at_the_top_Å": "O 1.77, O 2.01, Y 2.69, Y 2.96", "next_site_eV": 2.24, "neighbours_there_Å": "O 1.99, O 2.09, O 2.09", "guest_moves_Å": 3.1, "film's_largest_move_Å": 1.1, "lesser_sites_passed": 4}, {"top_eV": 2.59, "neighbours_at_the_top_Å": "O 1.96, O 1.97, O 2.62", "next_site_eV": 1.18, "neighbours_there_Å": "O 2.05, O 2.09, O 2.11, O 2.13", "guest_moves_Å": 2.8, "film's_largest_move_Å": 1.1, "lesser_sites_passed": 5}, {"top_eV": 2.47, "neighbours_at_the_top_Å": "O 1.99, O 2.06, O 2.13, Y 2.80", "next_site_eV": 1.49, "neighbours_there_Å": "O 1.99, O 2.06, O 2.14, O 2.18, Y 2.88, Y 2.94", "guest_moves_Å": 3.4, "film's_largest_move_Å": 0.7, "lesser_sites_passed": 3}, {"top_eV": 3.2, "neighbours_at_the_top_Å": "O 2.01, O 2.02, O 2.22, O 2.66, Y 2.68, Y 3.21", "next_site_eV": 2.72, "neighbours_there_Å": "O 2.02, O 2.07, O 2.16, O 2.27, Y 2.63", "guest_moves_Å": 1.5, "film's_largest_move_Å": 1.2, "lesser_sites_passed": 3}, {"top_eV": 3.66, "neighbours_at_the_top_Å": "O 2.05, O 2.08, O 2.22, O 2.46, O 2.48, Y 2.63", "next_site_eV": 2.75, "neighbours_there_Å": "O 2.04, O 2.13, O 2.14, O 2.22, Y 3.25", "guest_moves_Å": 1.2, "film's_largest_move_Å": 2.0, "lesser_sites_passed": 3}], "film's_bonds_changed_at_the_end": {"broken": {"Y–O": 22}, "made": {"Y–O": 19}}, "lasting_change_in_the_film_eV": 2.09}}, "cell 2": {"search": "10 paths that a learned potential proposed, 660 pulls (19 of them drawing together atoms of the film that had lost a bond) and 20 bands met 427 sites and 88 converged saddles, in 26,326 force calls, of which the last 3,981 gained little or nothing.", "barrier_eV": {"r²SCAN": 2.59, "r²SCAN+rVV10": 2.61, "PBEsol": 2.22, "HSE06": 2.44, "DD-PBE0": 2.46}, "r²SCAN": {"lowest_site": {"film's_bonds_changed": {"broken": {"Y–O": 20, "Si–O": 1}, "made": {"Y–O": 18, "Si–O": 2}}, "neighbours_Å": "O 2.03, O 2.03, O 2.14", "guest's_Bader_charge_e": 0.47, "cell's_moment_μB": 0, "highest_filled_level": {"over_the_film's_valence_edge_eV": 1.59, "share_on_the_guest": 0.77}, "lowest_empty_level": {"over_the_film's_valence_edge_eV": 3.38, "share_on_the_guest": 0.59}, "film's_strain_energy_eV": 0.13, "atoms_within_3.6_Å_of_the_guest_xyz": "O 0.46 1.79 0.84; O -0.29 1.24 -1.58; O -0.32 -1.85 -1.03; Y -2.45 1.18 -0.89; O 0.60 -1.69 2.29; O 2.58 -1.68 -0.19; Si 0.57 2.63 -1.84; Si -1.85 -2.21 -1.54; Y -1.24 2.00 2.29; Si 1.83 2.17 1.64; O -2.94 0.71 1.28; O -2.58 -0.80 -1.88; O 2.70 0.80 1.78; Y 0.94 -3.19 0.36"}, "highest_top": {"distance_from_the_lowest_site_Å": 7.9, "film's_bonds_changed_since_then": {"broken": {"Y–O": 5, "Si–O": 1}, "made": {"Y–O": 4, "Si–O": 1}}, "neighbours_Å": "O 1.98, O 2.08, O 2.18, O 2.27, Y 2.74", "guest's_Bader_charge_e": 0.37, "cell's_moment_μB": 0, "highest_filled_level": {"over_the_film's_valence_edge_eV": 1.22, "share_on_the_guest": 0.7}, "lowest_empty_level": {"over_the_film's_valence_edge_eV": 3.85, "share_on_the_guest": 0.48}, "film's_strain_energy_eV": 2.11, "atoms_within_3.6_Å_of_the_guest_xyz": "O 0.84 -0.50 -1.72; O 1.61 1.27 0.36; O -0.46 0.84 1.95; O -1.03 -1.90 -0.69; Si 1.13 1.22 1.95; Si -0.37 -1.48 -2.15; Y 1.94 -1.76 0.81; O 0.01 -2.35 1.91; Y -2.59 1.25 1.27; O 1.76 -0.09 2.76; O -1.58 -0.70 -2.85; O -3.13 -0.93 0.81; Y 2.66 0.87 -1.94; O 3.35 -0.95 -0.80"}, "hops": [{"top_eV": 1.51, "top_is": "the highest point of a pull or a band, as no saddle converged", "neighbours_at_the_top_Å": "O 2.01, O 2.27, O 2.40, O 2.41, Y 3.15", "next_site_eV": 0.93, "neighbours_there_Å": "O 2.08, O 2.10, O 2.15, O 2.15", "guest_moves_Å": 1.9, "film's_largest_move_Å": 0.8, "lesser_sites_passed": 1}, {"top_eV": 2.53, "neighbours_at_the_top_Å": "O 1.99, O 2.10, O 2.23, O 2.39", "next_site_eV": 0.39, "neighbours_there_Å": "O 2.00, O 2.09, O 2.12, O 2.17", "guest_moves_Å": 1.8, "film's_largest_move_Å": 1.1, "lesser_sites_passed": 3}, {"top_eV": 2.42, "neighbours_at_the_top_Å": "O 1.90, O 2.06, O 2.17, Si 2.37, Y 2.90", "next_site_eV": 0.46, "neighbours_there_Å": "O 2.00, O 2.01, O 2.11, O 2.12, Y 2.59, Y 3.57", "guest_moves_Å": 4.2, "film's_largest_move_Å": 1.3, "lesser_sites_passed": 4}, {"top_eV": 1.9, "neighbours_at_the_top_Å": "O 1.97, O 2.12, O 2.19, O 2.34, Y 2.82, Y 2.95", "next_site_eV": 0.98, "neighbours_there_Å": "O 2.06, O 2.11, O 2.14, O 2.19, O 2.61", "guest_moves_Å": 1.8, "film's_largest_move_Å": 1.1, "lesser_sites_passed": 1}, {"top_eV": 2.59, "top_is": "a site with next to no barrier beside it", "neighbours_at_the_top_Å": "O 1.98, O 2.08, O 2.18, O 2.27, Y 2.74", "next_site_eV": 0.94, "neighbours_there_Å": "O 1.99, O 2.04, O 2.15, O 2.19, Si 2.32, Y 2.75", "guest_moves_Å": 1.5, "film's_largest_move_Å": 1.8, "lesser_sites_passed": 2}, {"top_eV": 1.83, "neighbours_at_the_top_Å": "O 1.98, O 2.00, O 2.12, Si 2.35", "next_site_eV": 1.26, "neighbours_there_Å": "O 2.00, O 2.09, O 2.13, O 2.17", "guest_moves_Å": 2.7, "film's_largest_move_Å": 3.2, "lesser_sites_passed": 2}], "film's_bonds_changed_at_the_end": {"broken": {"Si–O": 2, "Y–O": 7}, "made": {"Y–O": 9, "Si–O": 2}}, "lasting_change_in_the_film_eV": 0.31}}}, "doubts": ["Some of these results are doubtful; see the notes after them."], "notes_on_the_results": {"doubts": ["In cell 1 the guest leaves the film damaged, so a lower way probably exists, which may be a collective one.", "In the single step over the highest top in cell 2, one of the film's atoms moves 1.1 Å, and the guest only 0.1 Å. That may be what frees the guest, or a lower chain may avoid it."]}, "run_times": ["further relaxations at one charge, in r²SCAN at the searches' cutoff, in our DFT code, 2 runs (111 atoms): 81 to 89 s each on one H100.", "a stretch of the search for hops, in r²SCAN at the searches' cutoff, in our DFT code, 4 runs (111 atoms): 477 to 2,475 s each on one H100.", "searches for saddles and their ends with a learned potential, and not DFT, 4 runs (111 atoms): 581 to 835 s each on one shared H100.", "saddles from proposed paths, in r²SCAN at the searches' cutoff, in our DFT code, 2 runs (111 atoms): 236 to 280 s each on one H100.", "bands that could complete a lower chain, in r²SCAN at the searches' cutoff, in our DFT code (111 atoms): 53 s on one H100.", "single points in r²SCAN, with the search for lower states, in our DFT code, 8 runs (110 to 111 atoms): 146 to 1,395 s each on 8 vCPUs (AMD EPYC 9755, Intel Xeon 6975P-C).", "single points in r²SCAN, then r²SCAN+rVV10, then PBEsol, with the search for lower states, in our DFT code, 5 runs (111 atoms): 169 to 825 s each on 8 vCPUs (AMD EPYC 9755, Intel Xeon Platinum 8488C).", "single points in HSE06, then DD-PBE0, with the search for lower states, in our DFT code, 5 runs (111 atoms): 37 to 61 s each on one H100.", "relaxations of the film with the guest taken out, in r²SCAN at the searches' cutoff, in our DFT code, 2 runs (110 atoms): 297 to 354 s each on 4 vCPUs (AMD EPYC 9755)."]}